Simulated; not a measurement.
{"formula": "MgHf8", "space_group": "I4/mmm", "property": "orbital make-up of the electronic states", "method": {"name": "r²SCAN, with Löwdin's projections of the states", "program": "our DFT code", "known_error": "In our tests on 61 crystals, our DFT code and VASP agreed within 0.05 eV on a centre and 1 point on a share nine times in ten, but another choice of orbitals often changes a share by 10 to 60% of itself, and typically moves a centre by 0.1 eV, or by 0.3 for an early metal's d and 0.7 for a metal's p."}, "notes": ["Our DFT code projects the states on free atoms' orbitals, made orthogonal by Löwdin's method, and our own script averages over energy, so counts and shares are approximate.", "A shell's centre is the mean energy of the middle 80% of its filled states, over all its element's atoms, and its marks are the means around their 10% and 90% points. Its count includes its share of the bonds, so a formally empty shell has one too.", "Energies are from the Fermi level, and states are counted down to −17 eV. A shell may have gaps between its marks, so its centre is a mean and needn't be a level. Weight in a distant band can pull a mark far out, and the centre too.", "Densities of states are of both spins, and are converged to about 5%, except beside narrow peaks and in dips. Those at the Fermi level are averaged over about 0.1 eV, so beside a steep edge they take in its tail.", "The rest of the states lies in shells that aren't named, such as most elements' outer s, or in no orbital, as between the atoms. Most metals' empty p shells aren't projected on, so their neighbours' counts and shares take in part of that weight.", "These states are calculated without spin–orbit coupling, which would split Hf 5d."], "structure": {"cell": {"a": 9.548, "c": 4.405}, "sites": [["Mg", "2a", 0, 0, 0], ["Hf", "8h", 0.3296, 0.3296, 0], ["Hf", "8i", 0.3368, 0, 0]], "relaxed_in": "r²SCAN", "starting_structure": "a calculated one from the Alexandria database"}, "values": {"filled_shells": {"Hf 5d": {"electrons_per_atom": 3.1, "centre_eV": -1.49, "lower_mark_eV": -3.3, "upper_mark_eV": -0.3}}, "states_at_the_fermi_level_per_eV_per_atom": 0.74, "mean_states_per_eV_per_atom_in_ranges_from_the_fermi_level": {"−1.5 to 0 eV": 1.11, "−0.3 to 0 eV": 1.19, "0 to 0.3 eV": 0.79, "0 to 1.5 eV": 1.03}, "shares_at_the_fermi_level_percent": {"Hf 5d": 81, "the rest": 19}, "states_at_the_fermi_level_per_eV_per_atom_of_its_element": {"Hf 5d": 0.67}}, "ground_state": {"method": "r²SCAN", "program": "our DFT code", "energy_above_hull_meV_per_atom": 72, "magnetic_order": "none"}, "notes_on_the_results": {"notes": ["Within 1.5 eV of the Fermi level the density of states, per eV and atom and averaged over about 0.1 eV, is highest (1.38) at +0.95 eV. Within 1.5 eV of the Fermi level it is lowest (0.72) at +0.05 eV."]}, "run_times": {"this_property": ["Our DFT code, r²SCAN single point with density of states (9 atoms, 9×9×9 k-mesh, 17×17×17 k-mesh for the density of states): 94 s on 16 vCPUs (Intel Xeon)."]}}